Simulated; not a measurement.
{"step": "CH3NH* → CH2NH* + H*", "face": "Ru(10-15)", "about": "Part of a network of reactions for the thermal atomic layer deposition of Ru on itself. The slab was cut from the crystal at rev-vdW-DF2's lattice (a = 2.711, c = 4.276 Å), and is 7.2 Å thick, with its lowest 50% of atoms held. It has narrow (0001) terraces, between steps of both close-packed sorts. In rev-vdW-DF2's tests of this slab with Cl, CO and an adatom, a finer k-mesh than the energies' moved an energy of adsorption by up to 0.01 eV (0.6%), a wider cell (where the site was the same) by 0.01 eV (0.6%), and more held layers by 0.13 eV (7.0%), where the percentages are of those energies' mean size.", "method": "Plane-wave PAW DFT in our DFT code. rev-vdW-DF2 made the structures and vibrations, from starts that learned potentials proposed, and r²SCAN+rVV10, optB88-vdW and RPBE are single points on those structures. optB88-vdW is close kin to rev-vdW-DF2, so their agreement shows little, and RPBE has no dispersion, so it binds large fragments too weakly. A star marks what is adsorbed. Each fragment is alone in its cell on a clean face, where a film that grows is crowded and rough. Energies are electronic, with no zero-point energy unless they say so. The slab is Ru80, with its lowest 40 atoms held, in a cell of 1.35 nm² by 25 Å, with a dipole correction. Its k-mesh is 2×2 shifted for structures and 3×3 for energies, which are extrapolated from a Gaussian smearing of 0.2 eV. Each energy had a search for lower electronic states. rev-vdW-DF2's also tested for a magnet, and the other methods have spin only where it found one. Wavenumbers are with the slab held still, so by the reduced mass the stretch of a bond to one of its atoms is too low, by up to about half where that atom is much the lighter. Reactants and products are each at their lowest found, and apart, from runs that aren't among those timed here. Atoms count as bonded within 1.22 times the sum of their covalent radii plus 0.1 Å, and hollows of different stacking aren't told apart.", "search": "The learned potential PET-MAD began 18 scans and 40 guesses with the bonds half made, and refined the lowest, which it also tried at 24 other places. Another learned potential climbed from 32 copies of the lowest tops. DFT tried 4 of the lowest paths, and a lower one may exist. Moves between sites and conformers are taken to be faster than the step. One calculator jumped between all these structures, which is the likely cause of any warning on its trajectory's energy.", "known_errors": ["Against 15 barriers of small molecules on Ru, Rh, Ir and NiAl, derived from measurements (three are those of functionals that match molecular beams, one of them RPBE), the mean absolute error was 0.41 eV (46% of the mean size) in rev-vdW-DF2, 0.50 (55%) in r²SCAN+rVV10, 0.35 (39%) in optB88-vdW and 0.16 (18%) in RPBE. On average rev-vdW-DF2 put the 7 from the gas 0.56 eV (77%) too low, the 5 splittings on the surface 0.29 eV (31%) too low and the 3 recombinations 0.28 eV (22%) too high. In rev-vdW-DF2, 29 differences between them of over 0.2 eV (0.87 on average) were 58% off, and 86% had the right sign. So rev-vdW-DF2 missed our pass mark (0.2 eV and 25%, with differences under 50% off and 85% right in sign). RPBE met it. Trends between faces are barely tested. No measured case had a halogen, a precursor or a large ligand, or was on Mo or a silicide.", "A random 162 steps were searched again on PET-MAD alone, about three times as hard and from another seed. In rev-vdW-DF2 its top was over 0.1 eV lower (about 14% of a typical barrier) in 24, and that much higher in 11. Only 10 of the lower ones were converged saddles that lead to the products, and those were at most 0.5 eV lower.", "As a test of the program alone, VASP made r²SCAN+rVV10 single points on the same structures for 1099 steps of smaller fragments without spin. Its barriers differed from our DFT code's by a mean 0.004 eV (0.6% of their mean size), and by at most 0.03."], "outcome": "The top is a saddle that was converged on DFT's forces, with a negative curvature along its mode. DFT relaxations from its two sides gave the structures before and after it. Those could stop at 0.05 eV/Å, so either may be a shelf and no true minimum.", "top_above_the_reactants_eV": {"rev-vdW-DF2": 0.52, "r²SCAN+rVV10": 0.46, "optB88-vdW": 0.62, "RPBE": 0.65, "range": "0.19 eV, 34% of their mean size (0.16 eV without RPBE)"}, "reaction_energy_eV": {"rev-vdW-DF2": -0.17, "r²SCAN+rVV10": -0.27, "optB88-vdW": -0.1, "RPBE": -0.03, "range": "0.24 eV, 168% of their mean size (0.17 eV without RPBE)", "signs": "too near zero to tell"}, "rates": {"about": "By transition-state theory, at kT/h over the highest in free energy of the top and the two sides, with no tunnelling, diffusion or count of equivalent paths. Where two fragments meet, a constant is per site, and is to be multiplied by both coverages. The adsorbate's atoms vibrate harmonically on a rigid slab, with imaginary modes and those under 50 cm⁻¹ raised to that, which understates the entropy of what is loosely bound.", "°C": [200, 300, 400], "forward": {"rev-vdW-DF2_zero_point_change_to_the_top_eV": -0.15, "rev-vdW-DF2_prefactor_over_the_top_at_300_°C_per_s": "3.6e+12", "log10_rate_constant_per_s": {"rev-vdW-DF2": [8.5, 9.3, 9.8], "r²SCAN+rVV10": [9.1, 9.8, 10.2], "optB88-vdW": [7.5, 8.4, 9.1], "RPBE": [7.2, 8.2, 8.9], "range": [1.9, 1.6, 1.3], "range_without_RPBE": [1.6, 1.4, 1.1]}}, "backward": {"rev-vdW-DF2_zero_point_change_to_the_top_eV": 0.0, "rev-vdW-DF2_prefactor_over_the_top_at_300_°C_per_s": "8.8e+12", "log10_rate_constant_per_s": {"rev-vdW-DF2": [5.5, 6.8, 7.8], "r²SCAN+rVV10": [5.1, 6.5, 7.5], "optB88-vdW": [5.3, 6.7, 7.6], "RPBE": [5.7, 7.0, 7.9], "range": [0.6, 0.5, 0.4], "range_without_RPBE": [0.4, 0.3, 0.3]}}}, "in_rev-vdW-DF2": {"apart": {"CH3NH*": "N to 2 Ru", "CH2NH*": "C to 1 Ru; N to 2 Ru", "H*": "H to 2 Ru"}, "along_the_path": {"before": {"eV_against_the_top_on_the_structures_mesh": -0.5, "parting_C1–H4_Å": 1.1, "bonded": "N to 2 Ru"}, "top": {"eV_against_the_top_on_the_structures_mesh": 0.0, "parting_C1–H4_Å": 1.49, "bonded": "C to 1 Ru; H to 1 Ru; N to 2 Ru"}, "after": {"eV_against_the_top_on_the_structures_mesh": -0.56, "parting_C1–H4_Å": 2.57, "bonded": "C to 1 Ru; H to 3 Ru; N to 2 Ru"}}, "at_the_top": {"bonds_to_the_slab_Å": {"C1–Ru(s)": [2.23], "H4–Ru(s)": [1.72], "N5–Ru(s)": [2.1, 2.16]}, "own_bonds_Å": {"C1–H2": 1.09, "C1–H3": 1.1, "C1–N5": 1.4, "N5–H6": 1.03}, "bader_charge_e": -0.29, "bader_charges_e": {"C1": 0.31, "H2": 0.07, "H3": 0.06, "H4": -0.06, "N5": -1.05, "H6": 0.39}, "work_function_eV": {"clean": 4.87, "with_it": 4.4}, "d_band_centre_of_the_bonded_atoms_when_clean_eV": -1.32, "largest_move_of_a_slab_atom_Å": 0.1, "wavenumbers_cm-1": "816i 76 182 245 342 404 509 744 916 1086 1113 1151 1302 1431 1736 2984 3071 3360", "structure_Å": "C1 0.00 0.00 2.12; H2 0.98 0.40 2.40; H3 -0.48 -0.59 2.91; H4 0.44 -1.22 1.39; N5 -0.84 0.89 1.44; H6 -1.84 0.74 1.62; Ru(s) -0.12 -0.48 -0.06; Ru(s) -0.36 2.23 -0.10"}}, "run_times": ["a search for a fragment's poses with the learned potential PET-MAD (86 atoms): 144 s on 16 vCPUs (AMD EPYC).", "a search for a step's saddles with the learned potential PET-MAD (86 atoms): 761 s on 16 vCPUs (AMD EPYC).", "rev-vdW-DF2 search for a saddle and its ends in our DFT code, with the learned potential PET-MAD choosing the steps, 2 runs (86 atoms): 1,270 to 2,046 s each on 16 vCPUs (Intel Xeon).", "rev-vdW-DF2 relaxation of a slab in our DFT code (80 atoms): 45 s on 16 vCPUs (AMD EPYC).", "rev-vdW-DF2 single point on a slab in our DFT code, with a search for lower electronic states, 3 runs (80 to 86 atoms): 31 to 407 s each on 16 vCPUs (AMD EPYC).", "r²SCAN+rVV10 single point on a slab in our DFT code, with a search for lower electronic states, 2 runs (80 to 86 atoms): 170 to 826 s each on 16 vCPUs (AMD EPYC, Intel Xeon).", "optB88-vdW single point on a slab in our DFT code, with a search for lower electronic states, 2 runs (80 to 86 atoms): 45 to 112 s each on 16 vCPUs (AMD EPYC).", "RPBE single point on a slab in our DFT code, with a search for lower electronic states, 2 runs (80 to 86 atoms): 39 to 158 s each on 16 vCPUs (AMD EPYC, Intel Xeon).", "searches for saddles and their ends with a learned potential, and not DFT (86 atoms): 21 s on one shared H100.", "rev-vdW-DF2 force constants of an adsorbate by finite differences in our DFT code (86 atoms): 1,465 s on 16 vCPUs (Intel Xeon)."]}